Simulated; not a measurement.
{"material": "Ge/In₀.₂₅Ga₀.₇₅As on Ge(110)", "family": "junctions between semiconductors of different families", "design": {"substrate": "Ge", "face": "110", "first": "Ge", "second": "In0.25Ga0.75As"}, "junction": "Ge/In₀.₂₅Ga₀.₇₅As on Ge(110)", "substrate": "Ge", "face": "110", "method": "VASP. Each layer is strained to the substrate's lattice and relaxed in r²SCAN+rVV10. Its band edges are HSE06's, plus the shift that spin–orbit coupling gives the valence edge in r²SCAN. A superlattice of the two, relaxed in r²SCAN, lines them up. An alloy's conduction edge is the centre of its lowest unfolded valley. Its valence edge comes from the centre of its cell's three top levels, split again by the standard three-band formula, with its parents' calculated splitting under this strain and the cell's own strength of spin–orbit coupling.", "check_against_measurements": {"summary": "Against 14 measured junctions between families, the barrier for holes missed by 0.38 eV on average and by up to 0.75. Ten have germanium or its tin alloy as one side, six of them from one laboratory, and all ten steps came out too large in size. Only two join a III–V to a II–VI, and both came out about 0.2 eV too small. The other two, with silicon and copper chloride, came out 0.6 eV too small, and silicon-rich layers were left out of these rules after that was seen. Ten were measured on (001), where the offset depends on the interface's make-up, and all were calculated on (110). Barriers for electrons missed by 0.34 on average, their changes were no better than predicting none, and the gaps weren't scored.", "properties": {"barrier for holes": {"bar": "missed, with values 0.38 eV off on average against a bar of 0.34, though its error in a change is 0.17 where predicting no change has 0.49", "least_change_taken_as_resolved": "0.65 eV"}}, "failed": {"barrier for electrons": "an error in a change of 0.34 eV, against a bar of 0.17 and 0.33 for predicting no change"}}, "limits": "The atoms are at rest and the interfaces abrupt. Each layer is taken as coherent and uniform, whether or not it could be grown so. This method's gaps are mostly too small, by up to about 0.3 eV in cubic III–V compounds, 0.5 in cubic II–VI ones and 0.9 in ZnO, so it can close a narrow gap that is really open. Real interfaces between families mix and dope each other, which is left out. Against the centre of the top levels in cells of 256 atoms, in r²SCAN without spin–orbit coupling, an alloy's valence edge was mostly within 0.04 eV, but up to 0.12 too low in alloys of very unlike anions, whose highest, partly localised level lay up to 0.18 above it. The small cell also mixes the valleys, so the conduction edge can lie 0.3 eV above the cell's lowest level, and is then uncertain by about 0.1.", "definition": "A barrier is the step in energy that a carrier meets in passing from the first layer into the second, as the mean of the superlattice's two interfaces. For electrons it is the second layer's conduction edge less the first's, and for holes the first layer's valence edge less the second's.", "barriers_eV": {"HSE06": {"electrons": -0.169, "holes": 0.422}, "HSE06 with spin–orbit coupling": {"electrons": -0.169, "holes": 0.43}}, "alignment_as_calculated": "of type II, with electrons in the second layer and holes in the first, whose edges lie 0.55 eV apart (within the method's error of touching), though its smaller barrier is near enough to zero for the method's error to change the type", "first_layer": {"material": "Ge", "cell": "four atoms", "unstrained_a_by_Vegards_law_A": 5.65, "mean_strain_in_plane_percent": 0.0, "strain_along_growth_axis_percent": -0.0, "mean_tensile_stress_in_plane_GPa": -0.1, "mean_bond_lengths_A": {"Ge–Ge": 2.447}, "band_gap_eV": {"HSE06": 0.812, "HSE06 with spin–orbit coupling": 0.716}, "HSE06_valleys_above_conduction_edge_eV": {"L": [-0.0, -0.0, 0.0, 0.0], "Γ": [0.09], "Δ": [0.24, 0.24, 0.24], "X": [0.44, 0.44, 0.44]}, "r2SCAN_splitting_of_top_two_valence_bands_eV": 0.0, "structure_before_relaxing": {"cell_A": [[3.995, 0.0, 0.0], [0.0, 5.65, 0.0], [0.0, 0.0, 3.995]], "symbols": ["Ge", "Ge", "Ge", "Ge"], "positions_A": [[0.0, 0.0, 0.999], [0.0, 1.412, 2.996], [1.998, 2.825, 2.996], [1.998, 4.238, 0.999]]}, "structure_after_relaxing": {"cell_A": [[3.995, 0.0, 0.0], [0.0, 5.65, 0.0], [0.0, 0.0, 3.995]], "symbols": ["Ge", "Ge", "Ge", "Ge"], "positions_A": [[0.0, 0.0, 0.999], [0.0, 1.412, 2.996], [1.998, 2.825, 2.996], [1.998, 4.238, 0.999]]}}, "second_layer": {"material": "In0.25Ga0.75As", "cell": "one special quasirandom structure of 32 atoms", "unstrained_a_by_Vegards_law_A": 5.76, "mean_strain_in_plane_percent": -1.91, "strain_along_growth_axis_percent": 1.26, "mean_tensile_stress_in_plane_GPa": -2.9, "mean_bond_lengths_A": {"Ga–As": 2.44, "In–As": 2.58}, "band_gap_eV": {"HSE06": 1.065, "HSE06 with spin–orbit coupling": 0.977}, "HSE06_valleys_above_conduction_edge_eV": {"Γ": [0.0], "L": [0.69, 0.69, 0.38, 0.39], "X": [0.88, 0.88, 0.6], "Δ": [0.9, 0.9, 0.63]}, "splitting_of_top_two_valence_bands_from_its_parents_under_this_strain_eV": 0.119, "small_cells_own_highest_level_above_the_valence_edge_eV": 0.01, "structure_before_relaxing": {"cell_A": [[7.99, 0.0, 0.0], [0.0, 11.3, 0.0], [0.0, 0.0, 8.241]], "symbols": ["In", "As", "In", "As", "Ga", "As", "Ga", "As", "Ga", "As", "In", "As", "Ga", "As", "Ga", "As", "Ga", "As", "In", "As", "Ga", "As", "Ga", "As", "Ga", "As", "Ga", "As", "Ga", "As", "Ga", "As"], "positions_A": [[0.0, 0.0, 1.03], [0.0, 1.412, 3.09], [1.998, 2.825, 3.09], [1.998, 4.238, 1.03], [0.0, 0.0, 5.15], [0.0, 1.412, 7.211], [1.998, 2.825, 7.211], [1.998, 4.238, 5.15], [0.0, 5.65, 1.03], [0.0, 7.062, 3.09], [1.998, 8.475, 3.09], [1.998, 9.888, 1.03], [0.0, 5.65, 5.15], [0.0, 7.062, 7.211], [1.998, 8.475, 7.211], [1.998, 9.888, 5.15], [3.995, 0.0, 1.03], [3.995, 1.412, 3.09], [5.993, 2.825, 3.09], [5.993, 4.238, 1.03], [3.995, 0.0, 5.15], [3.995, 1.412, 7.211], [5.993, 2.825, 7.211], [5.993, 4.238, 5.15], [3.995, 5.65, 1.03], [3.995, 7.062, 3.09], [5.993, 8.475, 3.09], [5.993, 9.888, 1.03], [3.995, 5.65, 5.15], [3.995, 7.062, 7.211], [5.993, 8.475, 7.211], [5.993, 9.888, 5.15]]}, "structure_after_relaxing": {"cell_A": [[7.99, 0.0, 0.0], [0.0, 11.3, 0.0], [0.0, 0.0, 8.248]], "symbols": ["In", "As", "In", "As", "Ga", "As", "Ga", "As", "Ga", "As", "In", "As", "Ga", "As", "Ga", "As", "Ga", "As", "In", "As", "Ga", "As", "Ga", "As", "Ga", "As", "Ga", "As", "Ga", "As", "Ga", "As"], "positions_A": [[-0.024, 0.006, 0.98], [-0.0, 1.308, 3.199], [2.023, 2.868, 3.107], [1.998, 4.303, 0.935], [-0.021, -0.015, 5.216], [-0.01, 1.512, 7.121], [2.02, 2.867, 7.197], [2.01, 4.331, 5.246], [-0.012, 5.686, 0.98], [-0.084, 6.966, 3.092], [2.009, 8.479, 3.114], [2.084, 9.853, 0.923], [-0.013, 5.692, 5.203], [0.001, 7.098, 7.217], [2.012, 8.469, 7.203], [1.996, 9.932, 5.27], [4.018, -0.023, 0.977], [3.995, 1.218, 3.086], [5.967, 2.869, 3.108], [5.993, 4.283, 0.924], [4.014, -0.016, 5.202], [4.013, 1.423, 7.215], [5.976, 2.868, 7.199], [5.979, 4.311, 5.26], [4.007, 5.684, 0.977], [4.077, 6.943, 3.099], [5.977, 8.445, 3.112], [5.907, 9.762, 1.026], [4.007, 5.694, 5.2], [3.995, 7.076, 7.202], [5.979, 8.466, 7.207], [5.992, 9.843, 5.173]]}}, "superlattice_before_relaxing": {"cell_A": [[7.99, 0.0, 0.0], [0.0, 11.3, 0.0], [0.0, 0.0, 32.477]], "symbols": ["Ge", "Ge", "Ge", "Ge", "Ge", "Ge", "Ge", "Ge", "Ge", "Ge", "Ge", "Ge", "Ge", "Ge", "Ge", "Ge", "Ge", "Ge", "Ge", "Ge", "Ge", "Ge", "Ge", "Ge", "Ge", "Ge", "Ge", "Ge", "Ge", "Ge", "Ge", "Ge", "Ge", "Ge", "Ge", "Ge", "Ge", "Ge", "Ge", "Ge", "Ge", "Ge", "Ge", "Ge", "Ge", "Ge", "Ge", "Ge", "Ge", "Ge", "Ge", "Ge", "Ge", "Ge", "Ge", "Ge", "Ge", "Ge", "Ge", "Ge", "Ge", "Ge", "Ge", "Ge", "In", "As", "In", "As", "Ga", "As", "Ga", "As", "Ga", "As", "In", "As", "Ga", "As", "Ga", "As", "Ga", "As", "In", "As", "Ga", "As", "Ga", "As", "Ga", "As", "Ga", "As", "Ga", "As", "Ga", "As", "In", "As", "In", "As", "Ga", "As", "Ga", "As", "Ga", "As", "In", "As", "Ga", "As", "Ga", "As", "Ga", "As", "In", "As", "Ga", "As", "Ga", "As", "Ga", "As", "Ga", "As", "Ga", "As", "Ga", "As"], "positions_A": [[7.99, 0.0, 0.999], [7.99, 1.412, 2.996], [1.998, 2.825, 2.996], [1.998, 4.238, 0.999], [7.99, 0.0, 4.994], [7.99, 1.412, 6.992], [1.998, 2.825, 6.992], [1.998, 4.238, 4.994], [7.99, 0.0, 8.989], [7.99, 1.412, 10.987], [1.998, 2.825, 10.987], [1.998, 4.238, 8.989], [7.99, 0.0, 12.984], [7.99, 1.412, 14.982], [1.998, 2.825, 14.982], [1.998, 4.238, 12.984], [7.99, 5.65, 0.999], [7.99, 7.062, 2.996], [1.998, 8.475, 2.996], [1.998, 9.888, 0.999], [7.99, 5.65, 4.994], [7.99, 7.062, 6.992], [1.998, 8.475, 6.992], [1.998, 9.888, 4.994], [7.99, 5.65, 8.989], [7.99, 7.062, 10.987], [1.998, 8.475, 10.987], [1.998, 9.888, 8.989], [7.99, 5.65, 12.984], [7.99, 7.062, 14.982], [1.998, 8.475, 14.982], [1.998, 9.888, 12.984], [3.995, 0.0, 0.999], [3.995, 1.412, 2.996], [5.993, 2.825, 2.996], [5.993, 4.238, 0.999], [3.995, 0.0, 4.994], [3.995, 1.412, 6.992], [5.993, 2.825, 6.992], [5.993, 4.238, 4.994], [3.995, 0.0, 8.989], [3.995, 1.412, 10.987], [5.993, 2.825, 10.987], [5.993, 4.238, 8.989], [3.995, 0.0, 12.984], [3.995, 1.412, 14.982], [5.993, 2.825, 14.982], [5.993, 4.238, 12.984], [3.995, 5.65, 0.999], [3.995, 7.062, 2.996], [5.993, 8.475, 2.996], [5.993, 9.888, 0.999], [3.995, 5.65, 4.994], [3.995, 7.062, 6.992], [5.993, 8.475, 6.992], [5.993, 9.888, 4.994], [3.995, 5.65, 8.989], [3.995, 7.062, 10.987], [5.993, 8.475, 10.987], [5.993, 9.888, 8.989], [3.995, 5.65, 12.984], [3.995, 7.062, 14.982], [5.993, 8.475, 14.982], [5.993, 9.888, 12.984], [7.966, 0.006, 16.961], [7.99, 1.308, 19.18], [2.023, 2.868, 19.087], [1.998, 4.303, 16.916], [7.969, 11.285, 21.196], [7.981, 1.512, 23.102], [2.02, 2.867, 23.178], [2.01, 4.331, 21.227], [7.978, 5.686, 16.961], [7.906, 6.966, 19.073], [2.009, 8.479, 19.095], [2.084, 9.853, 16.904], [7.977, 5.692, 21.184], [0.001, 7.098, 23.198], [2.012, 8.469, 23.183], [1.996, 9.932, 21.251], [4.018, 11.277, 16.957], [3.995, 1.218, 19.067], [5.967, 2.869, 19.088], [5.993, 4.283, 16.905], [4.014, 11.284, 21.183], [4.013, 1.423, 23.195], [5.976, 2.868, 23.18], [5.979, 4.311, 21.24], [4.007, 5.684, 16.958], [4.077, 6.943, 19.08], [5.977, 8.445, 19.092], [5.907, 9.762, 17.007], [4.007, 5.694, 21.18], [3.995, 7.076, 23.183], [5.979, 8.466, 23.188], [5.992, 9.843, 21.154], [7.966, 0.006, 25.209], [7.99, 1.308, 27.428], [2.023, 2.868, 27.335], [1.998, 4.303, 25.164], [7.969, 11.285, 29.444], [7.981, 1.512, 31.35], [2.02, 2.867, 31.426], [2.01, 4.331, 29.475], [7.978, 5.686, 25.209], [7.906, 6.966, 27.321], [2.009, 8.479, 27.343], [2.084, 9.853, 25.152], [7.977, 5.692, 29.432], [0.001, 7.098, 31.446], [2.012, 8.469, 31.432], [1.996, 9.932, 29.499], [4.018, 11.277, 25.206], [3.995, 1.218, 27.315], [5.967, 2.869, 27.337], [5.993, 4.283, 25.153], [4.014, 11.284, 29.431], [4.013, 1.423, 31.443], [5.976, 2.868, 31.428], [5.979, 4.311, 29.489], [4.007, 5.684, 25.206], [4.077, 6.943, 27.328], [5.977, 8.445, 27.341], [5.907, 9.762, 25.255], [4.007, 5.694, 29.429], [3.995, 7.076, 31.431], [5.979, 8.466, 31.436], [5.992, 9.843, 29.402]]}, "superlattice_after_relaxing": {"cell_A": [[7.99, 0.0, 0.0], [0.0, 11.3, 0.0], [0.0, 0.0, 32.477]], "symbols": ["Ge", "Ge", "Ge", "Ge", "Ge", "Ge", "Ge", "Ge", "Ge", "Ge", "Ge", "Ge", "Ge", "Ge", "Ge", "Ge", "Ge", "Ge", "Ge", "Ge", "Ge", "Ge", "Ge", "Ge", "Ge", "Ge", "Ge", "Ge", "Ge", "Ge", "Ge", "Ge", "Ge", "Ge", "Ge", "Ge", "Ge", "Ge", "Ge", "Ge", "Ge", "Ge", "Ge", "Ge", "Ge", "Ge", "Ge", "Ge", "Ge", "Ge", "Ge", "Ge", "Ge", "Ge", "Ge", "Ge", "Ge", "Ge", "Ge", "Ge", "Ge", "Ge", "Ge", "Ge", "In", "As", "In", "As", "Ga", "As", "Ga", "As", "Ga", "As", "In", "As", "Ga", "As", "Ga", "As", "Ga", "As", "In", "As", "Ga", "As", "Ga", "As", "Ga", "As", "Ga", "As", "Ga", "As", "Ga", "As", "In", "As", "In", "As", "Ga", "As", "Ga", "As", "Ga", "As", "In", "As", "Ga", "As", "Ga", "As", "Ga", "As", "In", "As", "Ga", "As", "Ga", "As", "Ga", "As", "Ga", "As", "Ga", "As", "Ga", "As"], "positions_A": [[7.989, 0.042, 1.011], [7.989, 1.515, 2.967], [1.997, 2.924, 2.983], [1.997, 4.262, 0.945], [7.989, 0.089, 4.957], [7.99, 1.507, 6.953], [1.999, 2.919, 6.976], [1.998, 4.33, 4.98], [7.991, 0.093, 8.944], [7.992, 1.499, 10.938], [1.998, 2.911, 10.968], [2.0, 4.332, 8.975], [7.995, 0.113, 12.947], [7.986, 1.544, 14.918], [2.025, 2.892, 14.928], [2.011, 4.339, 12.956], [7.991, 5.678, 0.989], [7.991, 7.158, 2.953], [1.998, 8.573, 2.986], [1.994, 9.934, 0.967], [7.99, 5.742, 4.959], [7.991, 7.154, 6.963], [1.999, 8.566, 6.976], [1.997, 9.977, 4.983], [7.991, 5.745, 8.969], [7.995, 7.157, 10.973], [1.996, 8.579, 10.968], [1.997, 9.983, 8.967], [7.997, 5.747, 12.977], [7.993, 7.11, 15.011], [2.014, 8.487, 14.891], [2.001, 9.996, 12.965], [3.993, 0.041, 0.985], [3.995, 1.512, 2.956], [5.991, 2.926, 2.991], [5.99, 4.273, 0.963], [3.996, 0.088, 4.956], [3.997, 1.504, 6.961], [5.993, 2.92, 6.975], [5.992, 4.331, 4.984], [3.998, 0.092, 8.966], [3.998, 1.502, 10.968], [5.997, 2.913, 10.961], [5.993, 4.332, 8.971], [3.996, 0.11, 12.986], [4.013, 1.455, 15.035], [5.975, 2.901, 14.889], [5.987, 4.355, 12.935], [3.991, 5.679, 0.996], [3.993, 7.158, 2.957], [5.991, 8.572, 2.962], [5.993, 9.936, 0.932], [3.995, 5.742, 4.958], [3.996, 7.154, 6.959], [5.993, 8.566, 6.976], [5.993, 9.973, 4.972], [3.997, 5.748, 8.962], [3.996, 7.173, 10.954], [5.999, 8.577, 10.993], [5.996, 9.979, 8.979], [3.996, 5.753, 12.936], [3.998, 7.082, 14.977], [5.982, 8.488, 14.945], [5.995, 9.999, 13.002], [7.961, -0.02, 16.96], [7.992, 1.207, 19.224], [2.023, 2.768, 19.104], [1.999, 4.266, 16.959], [7.969, 11.192, 21.241], [7.979, 1.412, 23.148], [2.017, 2.769, 23.195], [2.01, 4.233, 21.246], [7.977, 5.669, 16.976], [7.907, 6.869, 19.123], [2.009, 8.383, 19.105], [2.084, 9.804, 16.923], [7.977, 5.594, 21.222], [-0.001, 7.004, 23.225], [2.008, 8.375, 23.201], [1.995, 9.837, 21.265], [4.028, 11.244, 16.97], [3.995, 1.118, 19.112], [5.969, 2.766, 19.096], [5.995, 4.239, 16.929], [4.011, 11.192, 21.222], [4.011, 1.33, 23.223], [5.976, 2.772, 23.195], [5.979, 4.212, 21.253], [4.011, 5.668, 16.963], [4.076, 6.846, 19.126], [5.978, 8.34, 19.134], [5.913, 9.706, 17.068], [4.006, 5.599, 21.221], [3.994, 6.985, 23.217], [5.98, 8.374, 23.205], [5.99, 9.754, 21.179], [7.964, -0.081, 25.268], [7.99, 1.229, 27.489], [2.024, 2.786, 27.352], [1.996, 4.206, 25.176], [7.965, 11.171, 29.485], [7.98, 1.371, 31.431], [1.996, 2.799, 31.476], [2.001, 4.236, 29.499], [7.977, 5.589, 25.227], [7.904, 6.868, 27.33], [2.01, 8.376, 27.354], [2.08, 9.76, 25.171], [7.97, 5.595, 29.435], [-0.002, 7.045, 31.424], [1.994, 8.462, 31.518], [1.996, 9.825, 29.508], [4.015, 11.182, 25.225], [3.993, 1.132, 27.325], [5.963, 2.785, 27.359], [5.992, 4.186, 25.169], [4.013, 11.175, 29.42], [4.002, 1.372, 31.39], [5.99, 2.801, 31.513], [5.983, 4.203, 29.528], [4.006, 5.585, 25.232], [4.076, 6.835, 27.356], [5.973, 8.34, 27.333], [5.906, 9.672, 25.266], [4.007, 5.599, 29.469], [3.994, 7.056, 31.442], [5.993, 8.466, 31.467], [5.989, 9.735, 29.374]]}, "run_times": ["r²SCAN+rVV10 relaxation of a strained layer in VASP, 2 runs (4 to 32 atoms): 65 to 1,478 s each on 16 vCPUs (Intel Xeon).", "r²SCAN and HSE06 levels of a strained layer in VASP, 2 runs (4 to 32 atoms): 246 to 1,535 s each on 16 vCPUs (Intel Xeon).", "r²SCAN levels of a strained layer, without and with spin–orbit coupling, in VASP, 2 runs (4 to 32 atoms): 62 to 667 s each on 16 vCPUs (Intel Xeon).", "r²SCAN relaxation of the superlattice in VASP (128 atoms): 2,439 s on 60 vCPUs (AMD EPYC)."]}